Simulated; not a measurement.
{"formula": "CaIn2SnO6", "space_group": "R3", "property": "dielectric response", "method": {"name": "r²SCAN perturbation theory, at 0 K", "program": "dft", "known_error": "In our tests against measurements, in r²SCAN, electronic permittivities of main-group and closed-shell compounds were typically 4% too high (65 crystals), and static ones under 20 were 4% off (85, mostly measured at room temperature)."}, "notes": ["The indices and the reflectance, at normal incidence, hold well below the gap and above the vibrations, and the polarisability is by Clausius and Mossotti's relation. A single permittivity is a mean over directions, and the single index and the reflectance follow from the mean electronic permittivity. The principal indices are listed lowest first, and the birefringence is their spread.", "Tensors have x along a and y in the plane of a and b, and a Born tensor is that of the atom at its site's listed position, with a row for each direction of the field. An element's sites are numbered in the structure's order.", "The listed frequencies are harmonic, at Γ and transverse, with each degenerate set given once. Stability away from Γ wasn't calculated.", "The static permittivity is for a cell that keeps its shape, so it leaves out any part from a piezoelectric strain.", "The values leave out spin–orbit coupling.", "The remaining notes are on the crystal's structure and ground state.", "The gap of an oxide of Zn, Cd, In or tetravalent Sn in r²SCAN is often half the real one."], "values": {"static_permittivity": 11.3, "electronic_permittivity": 4.06, "ionic_permittivity": 7.24, "refractive_index": 2.01, "principal_refractive_indices": [1.983, 2.03, 2.03], "birefringence": 0.046, "reflectance_below_the_gap": 0.113, "electronic_polarisability_Å3_per_formula_unit": 15.7, "static_permittivity_tensor": [[10.6, 0, 0], [0, 10.6, 0], [0, 0, 12.8]], "electronic_permittivity_tensor": [[4.12, 0, 0], [0, 4.12, 0], [0, 0, 3.93]], "born_charges_e": [{"site": "Ca", "mean": 2.46, "tensor": [[2.51, 0.05, 0], [-0.05, 2.51, 0], [0, 0, 2.36]]}, {"site": "In1", "mean": 3.28, "tensor": [[3.48, -0.19, 0], [0.19, 3.48, 0], [0, 0, 2.88]]}, {"site": "In2", "mean": 3.42, "tensor": [[3.26, 0.02, 0], [-0.02, 3.26, 0], [0, 0, 3.73]]}, {"site": "Sn", "mean": 3.95, "tensor": [[4.04, 0.23, 0], [-0.23, 4.04, 0], [0, 0, 3.75]]}, {"site": "O1", "mean": -2.2, "tensor": [[-2.37, -0.06, 0.41], [-0.02, -2.18, -0.29], [0.49, -0.38, -2.05]]}, {"site": "O2", "mean": -2.17, "tensor": [[-2.38, 0.1, -0.02], [0.13, -1.93, 0.32], [-0.02, 0.4, -2.19]]}], "infrared_active_frequencies_cm-1": [135, 171, 192, 208, 236, 247, 268, 308, 309, 359, 390, 443, 445, 488, 495, 582, 609, 617], "permittivity_that_each_adds": [0.08, 0.02, 0.19, 0.14, 1.48, 0.14, 0.41, 0.56, 1.33, 0.0, 0.57, 0.33, 1.53, 0.3, 0.12, 0.03, 0.0, 0.0], "other_optical_frequencies_cm-1": [], "highest_polar_longitudinal_frequency_cm-1": 633}, "structure": {"cell": {"a": 5.53, "c": 14.744}, "sites": [["Ca", "3a", 0, 0, 0], ["In", "3a", 0, 0, 0.2156], ["In", "3a", 0, 0, 0.7206], ["Sn", "3a", 0, 0, 0.5128], ["O", "9b", 0.0118, 0.3579, 0.7827], ["O", "9b", 0.0635, 0.6897, 0.2755]], "relaxed_in": "r²SCAN", "starting_structure": "a calculated one from the Alexandria database"}, "ground_state": {"method": "r²SCAN", "program": "dft", "energy_above_hull_meV_per_atom": 35, "magnetic_order": "none"}, "notes_on_the_results": {"notes": ["Of the 7.24 that the ions add to the mean permittivity, 1.53 comes from the vibration at 445 cm⁻¹ (kinetic energy 90% O), 1.48 from that at 236 cm⁻¹ (45% Ca, 35% O and 19% In) and 1.33 from that at 309 cm⁻¹ (78% O and 12% Sn). The lowest vibration that adds 0.1 or more is at 192 cm⁻¹ (51% In, 27% Ca and 15% Sn), and adds 0.19. The polar vibrations' mean frequency, weighted by what each adds and taken over inverse squares, is 303 cm⁻¹. That leaves out those under 192 cm⁻¹, which together add only 0.10.", "The lowest optical vibration's kinetic energy is 67% In and 23% Sn, and the highest one's 100% O."]}, "run_times": {"this_property": ["r²SCAN DFPT Γ-point phonons, permittivity and Born charges with their ground state (10 atoms, 5×5×5 k-mesh, further k-points of its own for the field's response): 52 s on 16 vCPUs (AMD EPYC)."]}}